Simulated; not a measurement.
{"formula": "YbGa2Al2", "space_group": "I4/mmm", "property": "surface energy and work function", "of": {"face": "(1 0 1)", "terminations": ["Yb, with Al at 0.98 Å beneath it as cut", "Al, with Ga at 0.54 Å beneath it as cut"]}, "method": {"name": "r²SCAN on a slab", "program": "dft", "known_error": "In our r²SCAN tests, work functions were 0.2 eV too low on average and up to 0.7 (37 faces of 16 crystals), and five elements' mean surface energies within 21% of measurement; compounds' are untested."}, "notes": ["The surface stress is rough: in our test on one face of a metal, it went from 0.8 to 1.9 N/m with the mesh and the thickness.", "The cut breaks 16.4 Yb–Al (3.43 Å), 16.4 Yb–Ga (3.20 Å), 8.2 Al–Al (2.96 Å) and 8.2 Ga–Al (2.58 Å) bonds per nm², for the two new faces together.", "The slab's two sides differ, so its energy and stress are their means, and any pair of numbers is in the order of the terminations.", "The slab is bare and stoichiometric. A learned potential (PET-OMat) chose its cut and starting positions, from which r²SCAN relaxed it, with its middle held. A reconstruction may have been missed, and no other thickness was tried.", "The values leave out spin–orbit coupling.", "The remaining notes are on the crystal's structure and ground state.", "r²SCAN binds trivalent Yb too weakly, by about 0.6 eV for each Yb atom beyond its usual error, and divalent YbCl₂ by 0.4, in our tests against measurement. It also puts Yb's filled 4f levels too high, which narrows the gap of a compound of divalent Yb or closes it."], "structure": {"cell": {"a": 4.179, "c": 10.897}, "sites": [["Yb", "2a", 0, 0, 0], ["Ga", "4e", 0, 0, 0.3884], ["Al", "4d", 0, 0.5, 0.25]], "relaxed_in": "r²SCAN", "starting_structure": "a calculated one from the Materials Project", "slab": {"atoms": 20, "thickness_A": 15.6, "surface_cell": {"a": 4.18, "b": 6.2, "gamma": 109.7}}}, "values": {"mean_surface_energy_J_per_m2": 1.02, "work_function_eV": [2.73, 4.44], "mean_tensile_surface_stress_averaged_over_directions_N_per_m": 0.7, "outer_atoms_move_out_from_slab_middle_A": [{"Yb": -0.29}, {"Al": -0.16}]}, "ground_state": {"method": "r²SCAN", "program": "dft", "energy_above_hull_meV_per_atom": 0, "magnetic_order": "none"}, "notes_on_the_results": {"notes": ["Another cut of this face gives 0.98 J/m².", "The remaining notes are on the crystal's structure and ground state.", "Spin–orbit coupling takes the ground state's density of states at the Fermi level from 0.32 to 0.42 per eV per atom."]}, "run_times": {"this_property": ["The learned potential PET-OMat, first guess at the structure, which DFT may not use (5 atoms): 8 s on 4 vCPUs (Intel Xeon).", "The learned potential PET-OMat, screening and relaxations of candidate slabs, 3 runs (at most 112 atoms): from 38 s (1 face) to 3.2 min (12 faces) on 16 vCPUs, summing to 4.6 min.", "r²SCAN relaxation in a fixed cell, 5 runs (cell with vacuum): from 37 s (40 atoms, 36 k-points, 6 steps) to 54 s (20 atoms, 81 k-points, 6 steps) on 16 vCPUs (AMD EPYC), summing to 3.6 min.", "r²SCAN single point, 7 runs: from 16 s (10 atoms, 1,105 k-points) to 71 s (30 atoms, 91 k-points, cell with vacuum) on 16 vCPUs (AMD EPYC), summing to 4.6 min.", "r²SCAN single point, 2 runs (5 atoms): 43 s (2,873 k-points) and 60 s (2,184 k-points) on 4 vCPUs (AMD EPYC).", "Together these used 3.6 vCPU-hours.", "These runs were for 5 cuts of its faces together."]}}